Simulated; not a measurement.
{"formula": "SrAg2AuIn", "space_group": "Imm2", "property": "orbital make-up of the electronic states", "method": {"name": "r²SCAN, with Löwdin's projections of the states", "program": "our DFT code", "known_error": "In our tests on 61 crystals, our DFT code and VASP agreed within 0.05 eV on a centre and 1 point on a share nine times in ten, but another choice of orbitals often changes a share by 10 to 60% of itself, and typically moves a centre by 0.1 eV, or by 0.3 for an early metal's d and 0.7 for a metal's p."}, "notes": ["Our DFT code projects the states on free atoms' orbitals, made orthogonal by Löwdin's method, and our own script averages over energy, so counts and shares are approximate.", "A shell's centre is the mean energy of the middle 80% of its filled states, over all its element's atoms, and its marks are the means around their 10% and 90% points. Its count includes its share of the bonds, so a formally empty shell has one too.", "Energies are from the Fermi level, and states are counted down to −12 eV, or −17 for In 5s and In 5p. A shell may have gaps between its marks, so its centre is a mean and needn't be a level. Weight in a distant band can pull a mark far out, and the centre too.", "Densities of states are of both spins, and are converged to about 5%, except beside narrow peaks and in dips. Those at the Fermi level are averaged over about 0.1 eV, so beside a steep edge they take in its tail.", "The rest of the states lies in shells that aren't named, such as most elements' outer s, or in no orbital, as between the atoms. Most metals' empty p shells aren't projected on, so their neighbours' counts and shares take in part of that weight.", "The empty d shell of Sr is projected on for the shares, and not for the counts.", "The d shell of Sr is wide enough to take in part of the neighbours' states, so its weight at the Fermi level can be too high.", "These states are calculated without spin–orbit coupling, which would split Au 5d and In 5p."], "structure": {"cell": {"a": 4.251, "b": 4.406, "c": 12.758}, "sites": [["Sr", "2a", 0, 0, 0], ["Ag", "2a", 0, 0, 0.3845], ["Ag", "2b", 0, 0.5, 0.7406], ["Au", "2a", 0, 0, 0.598], ["In", "2b", 0, 0.5, 0.245]], "relaxed_in": "r²SCAN", "starting_structure": "a calculated one from the Alexandria database"}, "values": {"filled_shells": {"Ag 4d": {"electrons_per_atom": 9.8, "centre_eV": -4.93, "lower_mark_eV": -5.8, "upper_mark_eV": -3.7}, "Au 5d": {"electrons_per_atom": 9.8, "centre_eV": -4.64, "lower_mark_eV": -5.7, "upper_mark_eV": -3.6}, "In 5s": {"electrons_per_atom": 1.6, "centre_eV": -5.37, "lower_mark_eV": -7.8, "upper_mark_eV": -1.2}, "In 5p": {"electrons_per_atom": 2.5, "centre_eV": -2.73, "lower_mark_eV": -5.8, "upper_mark_eV": -0.3}}, "states_at_the_fermi_level_per_eV_per_atom": 0.32, "mean_states_per_eV_per_atom_in_ranges_from_the_fermi_level": {"−1.5 to 0 eV": 0.34, "−0.3 to 0 eV": 0.33, "0 to 0.3 eV": 0.34, "0 to 1.5 eV": 0.44}, "shares_at_the_fermi_level_percent": {"In 5p": 38, "Sr 4d": 21, "In 5s": 5, "Ag 4d": 5, "Au 5d": 4, "the rest": 26}, "states_at_the_fermi_level_per_eV_per_atom_of_its_element": {"Sr 4d": 0.35, "Ag 4d": 0.04, "Au 5d": 0.059, "In 5s": 0.087, "In 5p": 0.62}}, "ground_state": {"method": "r²SCAN", "program": "our DFT code", "energy_above_hull_meV_per_atom": 48, "magnetic_order": "none"}, "notes_on_the_results": {"notes": ["Within 1.5 eV of the Fermi level the density of states, per eV and atom and averaged over about 0.1 eV, is highest (0.55) at +0.55 eV. Within 1.5 eV of the Fermi level it is lowest (0.16) at −1.30 eV."]}, "run_times": {"this_property": ["Our DFT code, r²SCAN single point with density of states, 2 runs (5 atoms, 9×9×9 k-mesh, 16×16×16 k-mesh for the density of states): 33 to 36 s each on 16 vCPUs (AMD EPYC).", "Of these, the runs added for the analysis of the shells (methods run: r²SCAN) used 9.6 vCPU-minutes.", "Of these, the runs added for the analysis of the Fermi level (methods run: r²SCAN) used 8.8 vCPU-minutes.", "A calculation may also rest on runs that weren't added for it."]}}